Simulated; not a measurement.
{"formula": "Y2Mo2O7", "space_group": "I4_1/a", "property": "magnetic ground state among collinear orders", "method": {"name": "r²SCAN+U (U = 2.7 eV on Mo)", "program": "dft", "known_error": "On oxides and halides with a U in our tests, it told rightly whether a magnet has a net moment or is an antiferromagnet in 158 of 184, missed measured ordered moments by 0.3 μB on average, and gave an order to 10 of 11 that really have none."}, "notes": ["The moments are spins alone, and a site's is that within a sphere whose radius is about 0.4 of its atom's shortest bond. That holds only a third to three quarters of a 4d or 5d ion's spin.", "The gap in r²SCAN+U may be too narrow, but a U on Mo or W can also open a gap in a crystal that is really a metal.", "With a U, an order of the d orbitals can distort a crystal far more than it really does."], "caution": "Some of these results are doubtful; see the notes after them.", "values": {"magnetic_order": "ferromagnetic", "kind_of_order_is_decided_in_this_method": true, "net_moment_μB_per_formula_unit": 4.0, "magnetisation_T": 0.34, "site_moments_μB": {"Mo": 1.15}, "list_of_orders": [{"order": "parallel spins", "energy_meV_per_magnetic_atom": 0}, {"order": "spins opposed in 1/4 of the Mo–Mo pairs at 3.64 Å and half at 6.31 Å", "energy_meV_per_magnetic_atom": 11.7}, {"order": "spins opposed in 1/3 of the Mo–Mo pairs at 3.64 Å and 2/3 at 6.31 Å", "energy_meV_per_magnetic_atom": 14.7}, {"order": "spins opposed in 2/3 of the Mo–Mo pairs at 3.64 Å and 1/3 at 6.31 Å", "energy_meV_per_magnetic_atom": 30}]}, "structure": {"origin_choice": 2, "cell": {"a": 7.288, "c": 10.278}, "sites": [["Y", "8c", 0, 0, 0], ["Mo", "8d", 0, 0, 0.5], ["O", "4a", 0, 0.25, 0.125], ["O", "8e", 0, 0.25, 0.413], ["O", "16f", 0.2102, 0.0337, 0.6334]], "relaxed_in": "r²SCAN+U (U = 2.7 eV on Mo)", "starting_structure": "a measured one from the Crystallography Open Database"}, "measured": ["Measurements find no magnetic order, at 1.8 K, by elastic neutron scattering (a spin glass below 22 K; quoted by Gardner et al., arXiv:0906.3661, 2009)."], "ground_state": {"method": "r²SCAN+U", "program": "dft", "energy_above_hull_meV_per_atom": 0}, "notes_on_the_results": {"notes": ["By their coarse meshes of k-points, the list's energies can be several meV off.", "The crystal's relaxation began in space group Fd-3m with 22 atoms in the primitive cell, and didn't keep that symmetry.", "This is the lowest state found from nine collinear starts. The list's distances and energies, per Mo, are from rougher runs with fewer k-points, on the structure relaxed from parallel spins. With the two compared states relaxed and with the full k-points, the best other state lies 9.6 meV per Mo higher. The list leaves out further states, from +31 up.", "The electrons with a U may settle in several states, and this is the lowest that a search found in this cell. The orbitals with a U have less symmetry than the starting structure, and the atoms were free to follow. A run that starts from free atoms' orbitals, with high parallel spins, ends instead in a metal. Before DFT's relaxation, which may have begun from a structure that a learned potential had relaxed, that lies 18 meV per atom above the lowest state that a search of the orbitals finds."]}}